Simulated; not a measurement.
{"formula": "Sr2CaPdPt6B2", "space_group": "R-3m", "property": "Bader charges", "method": {"name": "r²SCAN, with Bader's analysis of the density", "program": "our DFT code", "known_error": "In our tests on over 100 crystals, our DFT code's and VASP's mean charges of an element differed by 0.01 e in the median, and by about 0.3 e at most, in perchlorates, where our DFT code's match a calculation with all the electrons."}, "notes": ["A Bader charge is not an oxidation state: in a salt it's usually smaller, and in an alloy it also counts how the atoms share the space.", "Our own script averages the atoms' charges, and gives any maximum of the density on a bond between two like atoms of a non-metal or metalloid to those atoms.", "Electrons between the atoms, as in an electride, count as an atom's unless the density has a maximum there.", "The values leave out spin–orbit coupling."], "structure": {"cell": {"a": 5.545, "c": 23.193}, "sites": [["Sr", "6c", 0, 0, 0.1422], ["Ca", "3a", 0, 0, 0], ["Pd", "3b", 0, 0, 0.5], ["Pt", "18h", 0.1657, 0.8343, 0.3974], ["B", "6c", 0, 0, 0.3317]], "relaxed_in": "r²SCAN", "starting_structure": "a calculated one from the Open Quantum Materials Database"}, "values": {"mean_charges_e": {"Sr": 1.36, "Ca": 1.45, "Pd": -0.51, "Pt": -0.73, "B": 0.36}, "mean_basin_volumes_Å3": {"Sr": 17.4, "Ca": 12.3, "Pd": 20.8, "Pt": 20.9, "B": 6.3}}, "ground_state": {"method": "r²SCAN", "program": "our DFT code", "energy_above_hull_meV_per_atom": 0, "magnetic_order": "none"}, "run_times": {"this_property": ["Our DFT code, r²SCAN single point with Bader charges (12 atoms, 500 k-points): 46 s on 4 vCPUs (AMD EPYC)."]}}